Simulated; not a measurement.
{"formula": "C28H32Cl2MnN8O2", "space_group": "P-1", "property": "refractive index and optical absorption", "method": {"name": "r²SCAN+rVV10 by independent particles, moved to HSE06's gap, without excitons, local fields, phonons or spin–orbit coupling", "program": "dft", "known_error": "We have no test on magnets, and in our tests on 54 other crystals with direct gaps over 1.2 eV, it missed the refractive index measured below the gap by 3% on average."}, "notes": ["In a magnet one shift for all transitions is crude, and those within an ion's own shell, which colour many such crystals, are missing. Local fields would lower the index and the absorption most for light polarised perpendicular to its layers. In our tests on four layered semiconductors, that index less the one within the layers was 0.2 to 0.6 too high, so a large birefringence may be half the real one, and a small one many times too small or of the wrong sign.", "The onsets share the error of HSE06's gap. We have no test on such magnets, and in our tests on 44 magnetic insulators of 3d metals HSE06 missed the measured gap by 0.7 eV on average.", "Coordinates of k are in the reciprocal axes of the conventional cell.", "The remaining notes are on the crystal's structure and ground state.", "Without a U, the gap in r²SCAN+rVV10 of a compound with moments on an open d shell can be several times too narrow.", "r²SCAN+rVV10 can choose the wrong magnetic order, or give one to a crystal that really has none."], "caution": "Some of these results are doubtful; see the notes after them.", "values": {"refractive_index_at_long_wavelengths": 1.68, "electronic_permittivity": 2.84, "refractive_index_at_589_nm": 1.71, "refractive_index_at_589_nm_by_polarisation": {"at 31° from a": 1.64, "at 35° from c": 1.69, "at 39° from b": 1.79}, "birefringence_at_long_wavelengths": 0.135, "birefringence_at_589_nm": 0.146, "abbe_number": 38, "onset_of_direct_absorption_at_1_per_μm_eV": 4.0, "onset_above_band_gap_eV": 0.11, "onset_of_direct_absorption_at_10_per_μm_eV": 6.03, "direct_absorption_at_589_nm_per_μm": 0, "efficiency_of_an_ideal_solar_cell_0.5_μm_thick_by_direct_absorption_percent": 0.0}, "structure": {"cell": {"a": 8.609, "b": 9.056, "c": 9.63, "alpha": 91.81, "beta": 71.74, "gamma": 96.16}, "sites": [["N", "2i", 0.0592, 0.7672, 0.9505], ["N", "2i", 0.1158, 0.0559, 0.764], ["N", "2i", 0.1404, 0.1322, 0.5422], ["N", "2i", 0.205, 0.5815, 0.8597], ["H", "2i", -0.043, 0.5366, 0.2447], ["H", "2i", -0.0248, 0.8612, 0.6188], ["H", "2i", 0.0434, 0.7925, 0.2694], ["H", "2i", 0.1432, 0.3041, 0.1275], ["H", "2i", 0.2308, 0.2183, 0.3331], ["H", "2i", 0.1957, 0.7248, 0.4199], ["H", "2i", 0.2842, -0.0073, 0.0974], ["H", "2i", 0.2954, 0.3752, 0.8504], ["H", "2i", 0.2934, 0.7534, 0.9828], ["H", "2i", 0.2881, 0.4796, 0.3534], ["H", "2i", 0.3414, 0.0907, 0.9603], ["H", "2i", 0.3089, 0.9141, 0.7005], ["H", "2i", 0.3353, 0.0045, 0.42], ["H", "2i", 0.4278, 0.5304, 0.8725], ["H", "2i", 0.4433, 0.7329, 0.6377], ["H", "2i", 0.4218, 0.2584, 0.6294], ["Mn", "1a", 0, 0, 0], ["C", "2i", 0.0641, 0.5571, 0.821], ["C", "2i", 0.0583, 0.1418, 0.6864], ["C", "2i", 0.0546, 0.3593, 0.4625], ["C", "2i", 0.0253, 0.3274, 0.1216], ["C", "2i", 0.1135, 0.209, 0.4205], ["C", "2i", 0.1085, 0.6273, 0.4557], ["C", "2i", 0.1615, 0.4878, 0.418], ["C", "2i", 0.1983, 0.709, 0.9369], ["C", "2i", 0.2395, -0.0115, 0.6649], ["C", "2i", 0.2561, 0.0341, 0.5264], ["C", "2i", 0.3409, 0.4894, 0.8146], ["C", "2i", 0.4215, 0.4949, 0.6512], ["C", "2i", 0.4677, 0.6303, 0.5773], ["C", "2i", 0.4542, 0.3642, 0.5725], ["O", "2i", 0.2413, 0.0568, 1.0403], ["Cl", "2i", 0.4176, 0.8522, 0.1817]], "relaxed_in": "r²SCAN+rVV10", "starting_structure": "a measured one from the Crystallography Open Database"}, "ground_state": {"method": "r²SCAN+rVV10", "program": "dft", "energy_above_hull_meV_per_atom": 181, "magnetic_order": "ferromagnetic", "kind_of_order_is_decided_in_this_method": false}, "notes_on_the_results": {"notes": ["Every transition is moved up by 1.65 eV, which makes the least direct gap 3.91 eV, as in HSE06. The band gap in HSE06 is 3.89 eV, and without a phonon or the flip of a spin nothing is absorbed between the two.", "The transition across r²SCAN+rVV10's least direct gap, at the zone-boundary point k = (0, 0, 0.5), is forbidden or nearly so: its Kane energy 2|p|²/m is under 0.01 eV. The first transition at that point whose mean Kane energy is 1 eV or more lies 2.30 eV higher.", "Some polarisation reaches 1 per μm at 3.92 eV, but from 4.99 to 5.65 eV none does, and only at 5.94 eV do they all. The first polarisation lies at 39° from b and the last at 51° from c, 64° apart. In between, the strongest absorption falls back to 0.15 per μm, at 4.59 eV.", "Up to 11 eV, the mean ε₂, smoothed by 0.1 eV, has a peak of 5.0 at 7.0 eV.", "A weaker band lies below the main absorption, and the onset at 1 per μm may be either's.", "The remaining notes are on the crystal's structure and ground state.", "The crystal's relaxation moved far from the starting structure.", "Its volume ends 11% smaller and its cell's c ends 10% shorter than in the measured structure from which it began. The calculation leaves out thermal and zero-point expansion.", "The magnetic order is undecided, since the lowest states are too close to rank with confidence. The spins lie 8.6 Å or more apart and hardly couple, so they would be paramagnetic at all but the lowest temperatures."]}, "run_times": {"this_property": ["HSE06 single point with band energies (73 atoms, 12 k-points, bands at 6 k-points, spin-polarised): 86 s on 32 vCPUs (AMD EPYC).", "r²SCAN+rVV10 single point with independent-particle optics, 2 runs (73 atoms, 64 k-points, spin-polarised): 3.5 min (1 k-point for the optics, 99 empty bands) and 34 min (178 empty bands, k·p interpolation between the k-points) on 16 vCPUs (AMD EPYC).", "Together these used 11 vCPU-hours."]}}